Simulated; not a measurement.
{"formula": "Cu2CdSnTe3S", "space_group": "Cm", "property": "surface energy and band edges", "of": {"face": "(1 1 0)", "terminations": ["half a plane of Cd, with Te at 0.46 Å beneath it as cut", "half a plane of Cd, with Te at 0.75 Å beneath it as cut"]}, "method": {"name": "r²SCAN+rVV10 on a slab, with HSE06 for the band edges that are marked so", "program": "dft", "known_error": "In our tests on ten faces, ionisation energies were on average 0.4 eV off in HSE06 and 0.8 in r²SCAN, and up to 1.1 and 1.7 too low (MgO), and seven faces' affinities 0.3 and 0.4 eV off on average, and up to 0.9 and 1.2; the surface energy is untested."}, "notes": ["The cut leaves half of one plane on each side, and a face that ends in a whole plane can have very different values.", "The cut breaks 5.0 Cu–Te (2.57 to 2.62 Å), 3.7 Cd–Te (2.81 to 2.83 Å) and 1.2 Cd–S (2.57 Å) bonds per nm², for the two new faces together.", "The slab's two sides differ, so its energy and stress are their means, and any pair of numbers is in the order of the terminations.", "The slab is bare and stoichiometric. A learned potential (PET-OMat) chose its cut and starting positions, from which r²SCAN+rVV10 relaxed it, with its middle held. A reconstruction may have been missed.", "The remaining notes are on the crystal's structure and ground state.", "The ground state's two gaps alone don't show whether spin–orbit coupling has inverted the bands.", "r²SCAN+rVV10 puts Cu's and Ag's filled d levels too high, so such a compound's gap is typically 0.6 to 1.1 eV too narrow, and can close."], "caution": "Some of these results are doubtful; see the notes after them.", "values": {"mean_surface_energy_J_per_m2": 0.52, "ionisation_energy_eV": [4.79, 4.94], "electron_affinity_eV": [4.61, 4.76], "ionisation_energy_hse06_eV": [5.19, 5.32], "electron_affinity_hse06_eV": [4.46, 4.59], "mean_tensile_surface_stress_averaged_over_directions_N_per_m": 0.3, "outer_atoms_move_out_from_slab_middle_A": [{"Cd": -1.3}, {"Cd": -1.81}]}, "structure": {"cell": {"a": 8.544, "b": 8.569, "c": 7.3, "beta": 125.2}, "sites": [["Cu", "4b", 0, 0.2241, 0], ["Cd", "2a", 0.4687, 0, 0.4588], ["Sn", "2a", 0.0053, 0, 0.4693], ["Te", "2a", 0.6062, 0, 0.1873], ["Te", "4b", 0.1336, 0.25, 0.763], ["S", "2a", 0.101, 0, 0.2046]], "relaxed_in": "r²SCAN+rVV10", "starting_structure": "a calculated one from the Open Quantum Materials Database", "slab": {"atoms": 64, "thickness_A": 21.7, "surface_cell": {"a": 7.3, "b": 11.31, "gamma": 102.1}}}, "ground_state": {"method": "r²SCAN+rVV10", "program": "dft", "energy_above_hull_meV_per_atom": 32, "magnetic_order": "none"}, "notes_on_the_results": {"notes": ["Relaxing moves Cd atoms by up to 2.4 Å, so the values are of a face that has rearranged, and may no longer end as it was cut.", "The values leave out spin–orbit coupling, which takes the crystal's gap from 0.18 to 0.10 eV, and can move both band edges. If it inverts the bands, the real face may have states that cross the gap.", "Another cut of this face, which the learned potential puts about as low or lower, wasn't calculated to the end or failed a check."]}, "run_times": {"this_property": ["The learned potential PET-OMat, first guess at the structure, which DFT may not use (8 atoms): 13 s on 4 vCPUs (Intel Xeon).", "The learned potential PET-OMat, screening and relaxations of candidate slabs, 4 runs (at most 128 atoms): from 40 s (1 face) to 4.4 min (13 faces) on 16 vCPUs, summing to 7.7 min.", "r²SCAN+rVV10 single point, 29 runs: from 19 s (24 atoms, 9 k-points, cell with vacuum) to 6.4 min (64 atoms, 40 k-points, cell with vacuum) on 16 vCPUs, summing to 55 min.", "r²SCAN+rVV10 single point, 5 runs: from 19 s (8 atoms, 128 k-points) to 80 s (8 atoms, 150 k-points) on 4 vCPUs, summing to 4.2 min.", "r²SCAN+rVV10 single point (40 atoms, 16 k-points, cell with vacuum): 5 s on one H100 GPU.", "r²SCAN+rVV10 relaxation in a fixed cell, 11 runs (cell with vacuum): from 48 s (24 atoms, 12 k-points, 6 steps) to 3.4 min (64 atoms, 8 k-points, 7 steps) on 16 vCPUs (AMD EPYC), summing to 21 min.", "HSE06 single point with band energies, 2 runs (8 atoms, 75 k-points): 33 s (bands at 3 k-points) and 54 s (bands at 5 k-points) on 16 vCPUs.", "HSE06 single point, 4 runs: from 97 s (8 atoms, 75 k-points) to 20 min (24 atoms, 9 k-points, cell with vacuum) on 16 vCPUs, summing to 44 min.", "HSE06 single point, 2 runs (48 atoms, 6 k-points, cell with vacuum): 42 to 50 min each on 32 vCPUs (AMD EPYC).", "r²SCAN+rVV10 single point with band energies, 2 runs (8 atoms, bands at 1 k-point): 21 s (100 k-points) and 24 s (75 k-points) on 4 vCPUs (Intel Xeon).", "r²SCAN+rVV10 single point with band energies, 4 runs (cell with vacuum): from 81 s (32 atoms, 20 k-points, bands at 20 k-points) to 4.2 min (64 atoms, 12 k-points, bands at 17 k-points) on 16 vCPUs (AMD EPYC), summing to 11 min.", "Together these used 86 vCPU-hours and 5 s of an H100.", "These runs were for 7 cuts of its faces together."]}}